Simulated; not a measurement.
{"formula": "Sr4Nb3MoO12", "space_group": "Im-3m", "property": "relaxed structure and formation energy", "method": {"name": "r²SCAN+U (U = 2.7 eV on Mo)", "program": "dft", "known_error": "On oxides and halides with a U in our tests, it missed measured formation enthalpies by 0.03 eV per atom and volumes by 1% on average. Its competing phases and elements may have used any of our builds. Put on one zero, their energies agreed within 0.13 meV per atom in nine of ten, but about one magnetic run in fifty ended in another state."}, "notes": ["A learned potential took the relaxation's first steps, and DFT finished it. No distortion of lower symmetry was looked for, except any that an order of spins or orbitals brings, so the crystal may be unstable against one.", "The hull is built from a list of measured and predicted phases of these elements, in the same method. Most of those were relaxed by a learned potential and then loosely by DFT, which in a few left the potential's cell as it was.", "The energies of the metals with a U, and of O₂, F₂ and Cl₂, each have a shift that is fitted to measured formation enthalpies.", "The states at the Fermi level are averaged over about 0.1 eV.", "A label such as O1 counts that element's sites, in the structure's order.", "The formation energy is relative to fcc Sr (ferromagnetic in r²SCAN, unlike the real metal; the moments lower that metal by about 8 meV per Sr atom), bcc Nb, Mo's fitted energy and O₂'s fitted energy.", "Our list of phases has no other structure of this formula, so none was compared.", "r²SCAN+U can choose the wrong magnetic order, or give one to a crystal that really has none."], "caution": "Some of these results are doubtful; see the notes after them.", "structure": {"cell": {"a": 8.084}, "sites": [["Sr", "8c", 0.25, 0.25, 0.25], ["Nb", "6b", 0, 0.5, 0.5], ["Mo", "2a", 0, 0, 0], ["O", "12d", 0.25, 0, 0.5], ["O", "12e", 0.2557, 0, 0]], "relaxed_in": "r²SCAN+U (U = 2.7 eV on Mo)", "before_relaxation": {"source": "a calculated one from the Alexandria database", "space_group": "Im-3m", "cell": {"a": 8.197}, "sites": [["Sr", "8c", 0.25, 0.25, 0.25], ["Nb", "6b", 0, 0.5, 0.5], ["Mo", "2a", 0, 0, 0], ["O", "12d", 0.25, 0, 0.5], ["O", "12e", 0.2556, 0, 0]]}}, "values": {"formation_energy_eV_per_atom": -3.088, "energy_above_hull_meV_per_atom": 63, "band_gap_eV": 0.0, "states_at_fermi_level_per_eV_per_atom": 0.19, "unenhanced_sommerfeld_coefficient_mJ_per_K2_per_mol_of_atoms": 0.44, "density_g_per_cm3": 5.76, "volume_Å3_per_atom": 13.21, "magnetic_order": "ferromagnetic", "kind_of_order_is_decided_in_this_method": true, "net_moment_μB_per_formula_unit": 1.0, "dimensions_of_bonding": 3, "is_polar": false, "nearest_neighbours_Å": {"Nb–O": 1.97, "Mo–O": 2.07, "Sr–O": 2.86}, "neighbours": {"Sr": "12 O at 2.86 Å [SrO₁₂ cuboctahedron]", "Nb": "6 O (2 at 1.97 and 4 at 2.02 Å) [NbO₆ octahedron]", "Mo": "6 O at 2.07 Å [MoO₆ octahedron]", "O1": "2 Nb at 2.02 Å (180° apart) and 4 Sr at 2.86 Å", "O2": "1 Nb at 1.97 Å, 1 Mo at 2.07 Å (Nb–O–Mo 180°) and 4 Sr at 2.86 Å"}, "shortest_distances_of_other_pairs_Å": {"Sr–Nb": 3.5, "Sr–Mo": 3.5}, "lowest_mixture_of_other_formulas": [{"formula": "Sr5Nb4O15", "space_group": "P-3c1", "share_of_atoms": 0.8, "formation_energy_eV_per_atom": -3.308, "structure_is_from": "the Materials Project"}, {"formula": "Sr2NbMoO6", "space_group": "P2_1/c", "share_of_atoms": 0.167, "formation_energy_eV_per_atom": -3.028, "structure_is_from": "Alexandria"}, {"formula": "Mo", "share_of_atoms": 0.033}], "energy_above_that_mixture_meV_per_atom": 63}, "notes_on_the_results": {"notes": ["Through its 12 O, Sr shares faces with 6 Sr, 6 Nb and 2 Mo, and corners with 12 Sr. Through its 6 O, Nb shares faces with 8 Sr, and corners with 4 Nb (Nb–O–Nb 180°) and 2 Mo. Through its 6 O, Mo shares faces with 8 Sr, and corners with 6 Nb.", "The lowest calculated mixture of competing phases rests on the fitted energy of Mo, with which that metal's compounds are usually off by 0.1 eV for each of its atoms, and seldom by over 0.3. Alloys and other metal-rich compounds of Mo are left out in r²SCAN+U, and one of them might lower the mixture.", "Occupations of the d shells' natural orbitals, out of 1 for each spin, with U = 2.7 eV on Mo: Mo, majority 0.94 × 3, 0.30 × 2 and minority 0.27 × 2, 0.18 × 3.", "The electrons with a U may settle in several states, and this is the lowest that a search found in this cell.", "Its Fermi level lies about 1.0 eV above a gap of about 0.7 eV, with 2 electrons between them for every 20 atoms.", "The crystal comes out as a metal with its U, which suits insulators: a U favours moments, and an order of charges or orbitals that would open a gap can be missed."]}, "run_times": {"relaxation_and_ground_state": ["The learned potential PET-MAD, first guess at the structure, which DFT may not use (20 atoms): 13 s on 4 vCPUs (AMD EPYC).", "r²SCAN+U single point, 13 runs (20 atoms): from 9 s (5×5×5 k-mesh, light settings) to 20 s (128 k-points, spin-polarised, light settings) on 4 vCPUs (AMD EPYC), summing to 3.3 min.", "r²SCAN+U single point, 6 runs (spin-polarised): from 10 s (40 atoms, 54 k-points, light settings) to 2.2 min (80 atoms, 96 k-points) on 16 vCPUs (AMD EPYC), summing to 4.6 min.", "r²SCAN+U search for the lowest filling of the orbitals, 2 runs (20 atoms, spin-polarised, light settings): 8 s (2×2×2 k-mesh) and 11 s (3×3×3 k-mesh) on 4 vCPUs (AMD EPYC).", "r²SCAN+U relaxation, 4 runs (spin-polarised): from 14 s (20 atoms, 6×6×6 k-mesh, 5 steps) to 3.0 min (80 atoms, 48 k-points, 6 steps) on 16 vCPUs (AMD EPYC), summing to 4.0 min.", "r²SCAN+U single point with band energies, 3 runs (20 atoms, 7×7×7 k-mesh, spin-polarised): from 10 s (bands at 19 k-points) to 19 s (bands at 50 k-points) on 16 vCPUs (AMD EPYC), summing to 43 s.", "Together these used 2.7 vCPU-hours."]}}